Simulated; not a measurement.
{"fragment": "CHCHC", "formula": "C3H2", "face": "C49-TiSi₂(021)", "about": "Part of a network of reactions for the thermal atomic layer deposition of TiSi2 on itself. The slab was cut from the crystal at rev-vdW-DF2's lattice (a = 3.537, b = 13.585, c = 3.572 Å), and is 8.6 Å thick, with its lowest 56% of atoms held and Si outermost. In rev-vdW-DF2 it had the lowest surface energy, by only 0.1%, of 34 endings of 9 low-index faces that aren't polar, each in its smallest cell, at chemical potentials midway between those of the film's equilibria with its two neighbouring solids. In rev-vdW-DF2's tests of this slab with Cl, CO and an adatom, a finer k-mesh than the energies' moved an energy of adsorption by up to 0.010 eV (0.7%), a wider cell (where the site was the same) by 0.01 eV (0.8%), and more held layers by 0.04 eV (3.3%), where the percentages are of those energies' mean size. By rev-vdW-DF2's static energies this ending would take up more Si even at the film's Si-poor limit, so a lone fragment here binds to a face that would probably be partly covered. The solid TiSi2 of a cycle's reactions is the usual form, against which this one's static energy is -0.015 eV an atom in rev-vdW-DF2. The film is taken to be this form of the crystal, though it may grow in another, or be amorphous.", "method": "Plane-wave PAW DFT. rev-vdW-DF2 made the structures and vibrations, from starts that learned potentials proposed, and r²SCAN+rVV10, optB88-vdW and RPBE are single points on those structures. optB88-vdW is close kin to rev-vdW-DF2, so their agreement shows little, and RPBE has no dispersion, so it binds large fragments too weakly. A star marks what is adsorbed. Each fragment is alone in its cell on a clean face, where a film that grows is crowded and rough. Energies are electronic, with no zero-point energy unless they say so. The slab is Ti30Si60, with its lowest 50 atoms held, in a cell of 1.36 nm² by 25 Å, with a dipole correction. Its k-mesh is 2×2 shifted for structures and 3×3 for energies, which are extrapolated from a Gaussian smearing of 0.2 eV. Each energy had a search for lower electronic states. rev-vdW-DF2's also tested for a magnet, and the other methods have spin only where it found one. Free molecules and solids were relaxed in rev-vdW-DF2 too, in cells and meshes of their own, and each method has one cutoff for them and the slab. Atoms count as bonded within 1.22 times the sum of their covalent radii plus 0.1 Å, and hollows of different stacking aren't told apart. Wavenumbers are with the slab held still, so by the reduced mass the stretch of a bond to one of its atoms is too low, by up to about half where that atom is much the lighter.", "search": "The learned potential PET-MAD relaxed 112 starts, which were made by docking it at random sites. It then tried 64 changes to the lowest. Another learned potential relaxed 144 more starts. DFT relaxed 2 of the proposed structures.", "known_errors": ["Against 9 binding energies of H, O and small molecules on Ru, Rh and Ir, derived from measurements, the mean absolute error was 0.33 eV (29% of the mean size) in rev-vdW-DF2, 0.49 (43%) in r²SCAN+rVV10, 0.33 (29%) in optB88-vdW and 0.29 (25%) in RPBE. In rev-vdW-DF2, all of them were too strong. RPBE's error is mostly that of NH₃ and two alkanes, which it binds too weakly or not at all. In rev-vdW-DF2, 7 differences between them of over 0.2 eV (0.61 on average) were 25% off, and 100% had the right sign. So rev-vdW-DF2 missed our pass mark (0.2 eV and 25%, with differences under 50% off and 85% right in sign). Trends between faces are barely tested. No measured case had a halogen, a precursor or a large ligand, or was on Mo or a compound.", "A random 75 early fragments were searched again, about three times as hard and from another seed. In rev-vdW-DF2 that found a state over 0.1 eV lower (3% of a mean formation energy) in 6 of them, by at most 0.8 eV. The larger ones among them had had about 50 to 65 starts on PET-MAD, where later ones have 112."], "first_starts_that_became_something_else_on_PET-MAD": {"cyclo[CCHCH]*": 8, "CHCCH*": 1}, "formation_energy_eV": {"reaction": "3 CH4(g) → CHCHC* + 5 H2(g)", "rev-vdW-DF2": 3.03, "r²SCAN+rVV10": 3.45, "optB88-vdW": 3.02, "RPBE": 4.1, "range": "1.08 eV, 32% of their mean size (0.43 eV without RPBE)", "signs": "agree"}, "in_rev-vdW-DF2": {"bonded": "C to 1 Si and 2 Ti; C to 1 Ti; C to 1 Si and 1 Ti", "bonds_to_the_slab_Å": {"C1–Si(s)": [1.86], "C1–Ti(s)": [2.14, 2.25], "C2–Ti(s)": [2.38], "C4–Si(s)": [1.85], "C4–Ti(s)": [2.44]}, "own_bonds_Å": {"C1–C2": 1.42, "C2–H3": 1.1, "C2–C4": 1.4, "C4–H5": 1.1}, "bader_charge_e": -2.11, "bader_charges_e": {"C1": -1.25, "C2": -0.06, "H3": 0.04, "C4": -0.89, "H5": 0.05}, "work_function_eV": {"clean": 4.95, "with_it": 4.75}, "d_band_centre_of_the_bonded_atoms_when_clean_eV": 1.01, "largest_move_of_a_slab_atom_Å": 0.31, "wavenumbers_cm-1": "196 285 349 399 462 519 690 761 921 1092 1228 1296 1384 2960 3012", "poses_and_their_eV_above_it_on_the_structures_mesh": [["C to 1 Si and 2 Ti; C to 1 Ti; C to 1 Si and 1 Ti", 0.0], ["C to 1 Si and 2 Ti; C to 1 Ti; C to 1 Si and 1 Ti", 0.73]], "structure_Å": "C1 0.00 0.00 0.45; C2 -1.12 0.29 1.27; H3 -0.97 0.96 2.13; C4 -2.45 0.00 0.96; H5 -3.19 0.50 1.60; Ti(s) 1.09 -1.18 -0.96; Ti(s) -1.39 1.05 -0.97; Si(s) 1.26 1.33 0.11; Si(s) -3.20 -0.99 -0.41"}, "run_times": ["a search for a fragment's poses with the learned potential PET-MAD (95 atoms): 483 s on 16 vCPUs (AMD EPYC).", "relaxations with a learned potential, and not DFT (95 atoms): 21 s on one shared H100.", "rev-vdW-DF2 relaxation of a slab, 3 runs (90 to 95 atoms): 52 to 289 s each on 16 vCPUs (Intel Xeon).", "rev-vdW-DF2 single point on a slab, with a search for lower electronic states, 3 runs (90 to 95 atoms): 31 to 719 s each on 16 vCPUs (AMD EPYC, Intel Xeon).", "r²SCAN+rVV10 single point on a slab, with a search for lower electronic states, 2 runs (90 to 95 atoms): 119 to 350 s each on 16 vCPUs (AMD EPYC, Intel Xeon).", "optB88-vdW single point on a slab, with a search for lower electronic states, 2 runs (90 to 95 atoms): 33 to 39 s each on 16 vCPUs (AMD EPYC).", "RPBE single point on a slab, with a search for lower electronic states, 2 runs (90 to 95 atoms): 44 to 75 s each on 16 vCPUs (AMD EPYC).", "rev-vdW-DF2 force constants of an adsorbate by finite differences in the DFT code (95 atoms): 976 s on 16 vCPUs (AMD EPYC)."]}